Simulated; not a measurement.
{"formula": "Si2(CN2)N2", "space_group": "Aea2", "property": "point defect", "of": {"defect": "interstitial W"}, "method": {"name": "r²SCAN supercell at one k-point, searched from several starting structures in PBEsol, relaxed in VASP, given its energies by single points in our DFT code, corrected for its size, and set against HSE06's band edges, with VASP's changes of energy in a larger supercell of 168 atoms", "program": "VASP 6.6.1 for the supercells' structures, with our DFT code for their energies, our DFT code for the band edges and the permittivity, and pydefect 0.10.1 for the correction", "known_error": "Twenty-nine levels of Ti to Cu, nearly all in tetrahedral semiconductors, were 0.2 eV from measured ones on average, but both in gaps of over 3.5 eV were 0.8 too high; formation energies were 0.5 eV off for Schottky and Frenkel pairs, nearly all in halides, and a like calculation of neutral oxygen vacancies was 0.8 eV off; those tests had no larger supercell and no 4d or 5d guest. All those tests but the oxygen vacancies' had VASP's energies for the supercells, and not our DFT code's. The cells weren't relaxed again in our DFT code, which would usually change the energies only slightly. A capture's relaxation and emission peak are more sensitive to that."}, "notes": ["Charges from +6 to −4 were calculated, in a supercell of 84 atoms whose images lie 10.9 Å apart. There, at one mean-value k-point, away from Γ, VASP relaxed 63 defect structures with PBEsol, and then, with r²SCAN, the best at each charge that the defect held. A relaxation stops, often at its first step in the second functional, once it is predicted to gain under 4 meV more in the first or 8 meV in the second, and that gain is counted. One that runs out of steps may have up to 50 meV left. The size correction (after Kumagai and Oba) uses a static permittivity of 4.9 to 8.8 by axis.", "Where W has a partly filled d or f shell, its levels are less sure, since r²SCAN misplaces such a shell.", "Spin–orbit coupling is left out, though it is strong in the 5d shell of W, so any level or spin that involves that shell is less sure.", "The remaining notes are on the crystal's structure and ground state.", "The gap in r²SCAN is typically 20 to 30% too narrow, by our tests."], "caution": "Some of these results are doubtful; see the notes after them.", "values": {"host_band_gap_eV": 5.77, "stable_charges": [3, 2, 1, 0, -1, -3], "further_charges_may_be_stable": true, "transition_levels": [{"charges": "+3/+2", "above_valence_band_eV": 0.42, "below_conduction_band_eV": 5.35}, {"charges": "+2/+1", "above_valence_band_eV": 1.09, "below_conduction_band_eV": 4.68}, {"charges": "+1/0", "above_valence_band_eV": 1.95, "below_conduction_band_eV": 3.82}, {"charges": "0/-1", "above_valence_band_eV": 4.1, "below_conduction_band_eV": 1.67}, {"charges": "-1/-3", "above_valence_band_eV": 5.03, "below_conduction_band_eV": 0.75}], "formation_energy_with_fermi_level_at_valence_band_top_eV": {"+4": 1.87, "+3": 1.48, "+2": 1.9, "+1": 2.99, "0": 4.94, "-1": 9.04, "-2": 14.14, "-3": 19.09}, "formation_energy_with_fermi_level_in_mid_gap_eV": 4.94, "growth_for_these_energies": {"chemical_potentials_from_elements_at_0_K_eV": {"W": -1.77}, "in_equilibrium_with": ["the phases into which the crystal would decompose, in its place", "solid Si₃N₄ from the Materials Project", "solid WSi₂N₄ from our own calculations"]}, "unpaired_electrons": {"+3": 1, "+2": 0, "+1": 1, "0": 0, "-1": 1, "-3": 1}, "capture_of_a_carrier": {"charge_before": 1, "captures": "electron", "zero_phonon_line_eV": 3.82, "relaxation_energy_eV": 1.37, "mean_phonon_energy_meV": 59, "huang_rhys_factor": 23.5, "classical_barrier_to_nonradiative_capture_eV": 1.09, "emission_peak_if_radiative_eV": 2.45, "emission_width_at_300_K_eV": 0.74}}, "structure": {"cell": {"a": 5.469, "b": 13.925, "c": 4.85}, "sites": [["Si", "8b", 0.0971, 0.2023, 0], ["C", "4a", 0, 0, 0.0489], ["N", "8b", 0.0286, 0.0856, 0.0551], ["N", "8b", 0.1257, 0.2281, 0.6543]], "relaxed_in": "r²SCAN", "starting_structure": "a calculated one from the Materials Project"}, "ground_state": {"method": "r²SCAN", "program": "our DFT code", "energy_above_hull_meV_per_atom": 85, "magnetic_order": "none"}, "notes_on_the_results": {"notes": ["Aligned by the mean electrostatic potential, HSE06's valence-band top lies 0.60 eV below r²SCAN's, and its conduction-band bottom 0.24 eV above r²SCAN's, whose gap is 4.93 eV with the supercell's settings. Unless it is said below, a deep level stays put while those edges move, so its depth changes by that edge's shift.", "The formation energies and levels are from single points in our DFT code with r²SCAN, at the same k-point, on the structures that VASP relaxed: the perfect cell's and the defect's at charges of +6, +5, +4, +3, +2, +1, 0, −1, −2, −3 and −4. The elements' energies are our DFT code's too, as the chemical potentials are. The structures, the spins, the orbitals that decide which states count, the changes in the larger supercell and the relaxation that follows a capture are VASP's. So are r²SCAN's own gap and band edges above, and the energy by which the perfect crystal traps a carrier, which therefore compares only roughly with the energies here.", "With r²SCAN, VASP also relaxed the states that are stable or nearly so in a larger supercell, of 168 atoms whose images lie 13.9 Å apart, and corrected them likewise. That changed their energies by +0.06 eV at +4, −0.10 eV at +3, −0.09 eV at +2, −0.06 eV at +1, −0.03 eV at 0, −0.05 eV at −1, −0.09 eV at −2 and −0.12 eV at −3. The results include those changes, while the structures, the relaxation that follows a capture and any other state's energy are the first cell's. Counting from the valence-band top, the first cell alone gave (+3/+2) at 0.41 eV; (+2/+1) at 1.06 eV; (+1/0) at 1.93 eV; (0/−1) at 4.12 eV; (−1/−3) at 5.06 eV.", "The level (−1/−3) takes more than one electron at once, but there the charge −2 lies 0.07 eV higher, so near that a negative U isn't shown.", "At a charge of +3, with one unpaired electron and 86% of the atoms' spin on one W, it has 5 N at 2.01 to 2.19 Å and 1 C at 2.13 Å. At a charge of +2, it has 5 N at 2.02 to 2.27 Å and 2 C at 2.10 to 2.15 Å. At a charge of +1, with one unpaired electron and 80% of the atoms' spin on one W, it has 5 N at 2.01 to 2.43 Å and 2 C at 2.07 Å. At a charge of 0, it has 5 N at 2.04 to 2.47 Å and 3 C at 2.08 to 2.13 Å. At a charge of −1, with one unpaired electron and 74% of the atoms' spin on one W, it has 3 C at 2.08 to 2.13 Å and 5 N at 2.14 to 2.38 Å.", "At a charge of −2 it or the atoms near it can rearrange, but the best such structure that was found misses being stable by 0.07 eV where it comes nearest: it has 4 C at 2.11 to 2.18 Å, 5 N at 2.22 to 2.38 Å and 1 Si at 2.91 Å, and 2 C atoms have moved 0.8 Å towards it.", "By these energies the crystal can't form from N₂ at 1000 K and 1 bar (−1.03 eV for N), so, of the growths that its competing phases allow, the one that needs the least of that gas is taken, whether or not it is the best. These energies put the crystal 82 meV per atom above its competing phases of other formulas, so it is taken as level with them, which narrows the chemical potentials' range or fixes them. From its element at 0 K, whatever else that would form, it costs 1.77 eV less.", "At a charge of +1 the defect can capture an electron from the conduction-band bottom, which frees 3.82 eV. The atoms then move, by 3.3 amu^½ Å in mass-weighted distance, and give 1.37 eV to phonons, so the emission peaks at 2.45 eV. Of that relaxation, 0.26 eV is the correction for the cell's size, mostly for the ions' polarisation beyond it. The motion and its forces are only those within the cell. By the forces that set off that motion, the phonons' mean energy is 59 meV, and so the Huang–Rhys factor is 23. That makes the band 0.67 eV wide at half its height in the cold, and 0.74 eV at 300 K. The two states' parabolas cross 1.1 eV up, which is the classical barrier to capture without light. Any error in HSE06's gap passes into these energies. Stiff modes rule the phonons' mean energy, so the Huang–Rhys factor is a lower bound. This isn't the light of a transition within W's own d or f shells, which wasn't calculated. The electron is taken from its band's edge, though by this method it first traps itself in this crystal, by 1.38 eV, which would lower the zero-phonon line by as much. In our tests in GaN, this method's emission peaks were 0.15 to 0.9 eV too low.", "No growth is in equilibrium with so unstable a crystal. Its own atoms' chemical potentials are on average 0.08 eV higher than those that are used, and one element's may be many times that, which would shift the formation energies, but not the levels.", "At a charge of +4, where it isn't stable, the last carriers may be the band's own, which only so small a cell holds near the defect. The size correction reaches 5.2 eV in the first supercell, so the energy at a charge of +4, +3, +2 and −3 is less sure. The level (+3/+2) lies inside r²SCAN's own valence band, and would leave the gap if it moved with that edge to HSE06's. By this method, the last hole at a charge of +3 is bound hardly more deeply, if at all, than one that traps itself in the perfect crystal, which gains 0.30 eV with its self-interaction avoided. So it may belong or pass to the host, and that charge may not be stable. By this method, the last electron at a charge of −3 is bound hardly more deeply, if at all, than one that traps itself in the perfect crystal, which gains 1.38 eV with its self-interaction avoided. So it may belong or pass to the host, and that charge may not be stable. Its structure at a charge of −3 isn't described here, and may differ by bonds that are broken or made. Each charge's spin was chosen at a k-point that splits degenerate levels, and in PBEsol unless another came close there, so a higher one may be the true one. Only its likeliest places were calculated, so a lower one may have been missed. Only the nearest neighbours are listed, so longer bonds may be left out. HSE06 often makes so wide a gap too narrow, by a few tenths of an eV or, in the widest, by over 2 eV, so levels may lie further from one edge or both than is given, and one just inside the true gap may be missed. The edges' error also passes into the formation energies of charged states, and of those with a shallow or localised carrier.", "The functionals r²SCAN, HSE06 and DD-RSH-CAM agree that this defect can turn positive (a donor level) or negative (an acceptor level), but not on its charges: in r²SCAN and HSE06 it is stable at a charge of +3, +2, +1, 0, −1 and −3; in DD-RSH-CAM at +4, +3, +2, +1, 0, −1 and −3. A level counts here however deep it is, and needn't dope the crystal. Further charges may be stable in r²SCAN. Of the levels that can be compared, (+3/+2) differs most: r²SCAN, HSE06 and DD-RSH-CAM put it 7%, 7% and 20% of the way up their gaps, and differ by 13% of the gap. These results aren't independent: each hybrid starts from r²SCAN's structures and spins and tries no other charge, and r²SCAN takes HSE06's band edges. The programs differ too, since r²SCAN's energies are our DFT code's and a hybrid's are VASP's, which can account for part of any disagreement. In r²SCAN, the two programs put this defect's levels up to 0.07 eV apart, or 1.2% of the gap.", "At one or more charges, the potentials at the distant atoms, on which the correction for the supercell's size is aligned, disagree among themselves. So that correction is unusually uncertain there, and the values that it's likeliest to spoil aren't given."]}, "run_times": {"this_property": ["Our DFT code, r²SCAN single point, 13 runs: from 8 s (14 atoms, 75 k-points) to 72 s (85 atoms, 1 k-point, spin-polarised, charged cell) on 4 vCPUs, summing to 9.4 min.", "Our DFT code, HSE06 single point with band energies (14 atoms, 36 k-points, bands at 5 k-points): 26 s on 16 vCPUs (AMD EPYC).", "Our DFT code, r²SCAN single point with band energies (14 atoms, 144 k-points, bands at 4 k-points): 12 s on 4 vCPUs (AMD EPYC).", "Our DFT code, r²SCAN DFPT Γ-point phonons, permittivity and Born charges with their ground state (14 atoms, 75 k-points, further k-points of its own for the field's response): 12 s on 16 vCPUs (AMD EPYC).", "pydefect, finite-size charge corrections, 74 runs: 1 to 4 s each on 4 vCPUs, summing to 3.0 min.", "Its runs, timed or not, include those on the perfect crystal, and any on an element, but not those behind its hull of competing phases."]}}